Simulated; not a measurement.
{"formula": "BaSr2Ge4", "space_group": "Immm", "property": "electric field gradients and quadrupole couplings", "method": {"name": "r²SCAN", "program": "dft", "known_error": "In our tests on 74 crystals, 83 quadrupole couplings of various elements lay typically 10% from the measured ones, and within 25% four times in five, though small ones can be far off."}, "notes": ["The gradients are for atoms at rest. Vzz is the tensor's principal value of largest size. A coupling is the size of eQVzz/h, for the isotope's tabulated quadrupole moment Q (Stone, IAEA, INDC(NDS)-0833, 2021). A site's number counts its element's sites in the structure's order."], "caution": "Some of these results are doubtful; see the notes after them.", "structure": {"cell": {"a": 4.203, "b": 4.937, "c": 19.151}, "sites": [["Ba", "2a", 0, 0, 0], ["Sr", "4j", 0.5, 0, 0.182], ["Ge", "4i", 0, 0, 0.4299], ["Ge", "4j", 0.5, 0, 0.3521]], "relaxed_in": "r²SCAN", "starting_structure": "a calculated one from the Alexandria database"}, "values": {"sites": {"Ba": {"Vzz_1e21_V_per_m2": 3.75, "asymmetry": 0.8, "Vzz_axis": "along c", "isotope": "137Ba", "quadrupole_coupling_size_MHz": 21.4, "highest_NQR_line_MHz": 11.8}, "Sr": {"Vzz_1e21_V_per_m2": 1.61, "asymmetry": 0.18, "isotope": "87Sr", "quadrupole_coupling_size_MHz": 11.8, "highest_NQR_line_MHz": 1.97}, "Ge1": {"Vzz_1e21_V_per_m2": -13.3, "asymmetry": 0.21, "isotope": "73Ge", "quadrupole_coupling_size_MHz": 63.0, "highest_NQR_line_MHz": 10.5}, "Ge2": {"Vzz_1e21_V_per_m2": -10.9, "asymmetry": 0.19, "isotope": "73Ge", "quadrupole_coupling_size_MHz": 51.4, "highest_NQR_line_MHz": 8.55}}}, "ground_state": {"method": "r²SCAN", "program": "dft", "energy_above_hull_meV_per_atom": 33, "magnetic_order": "none"}, "notes_on_the_results": {"notes": ["At Sr, Ge1 and Ge2, a coarser mesh of k-points may change the gradient by up to a quarter, or by 0.04 × 10²¹ V/m² where it is small.", "Where the asymmetry is near 1, Vzz's sign and axis say little."]}, "run_times": {"this_property": ["r²SCAN single point with electric field gradients, 2 runs (7 atoms): 11 s (1,125 k-points) and 22 s (2,160 k-points) on 16 vCPUs (AMD EPYC)."]}}